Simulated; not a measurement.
{"fragment": "AlHCl2", "formula": "AlHCl2", "face": "NiAl(110)", "about": "Part of a network of reactions for the thermal atomic layer deposition of NiAl on itself. The slab was cut from the crystal at rev-vdW-DF2's lattice (a = 2.881 Å), and is 6.2 Å thick, with its lowest 50% of atoms held and Al and Ni outermost. In rev-vdW-DF2 it had the lowest surface energy of 8 endings of 5 low-index faces that aren't polar, each in its smallest cell, at chemical potentials midway between those of the film's equilibria with its two neighbouring solids. In rev-vdW-DF2's tests of this slab with Cl, CO and an adatom, a finer k-mesh than the energies' moved an energy of adsorption by up to 0.02 eV (1.2%), a wider cell (where the site was the same) by 0.01 eV (1.1%), and more held layers by 0.04 eV (2.9%), where the percentages are of those energies' mean size.", "method": "Plane-wave PAW DFT. rev-vdW-DF2 made the structures and vibrations, from starts that learned potentials proposed, and r²SCAN+rVV10, optB88-vdW and RPBE are single points on those structures. optB88-vdW is close kin to rev-vdW-DF2, so their agreement shows little, and RPBE has no dispersion, so it binds large fragments too weakly. A star marks what is adsorbed. Each fragment is alone in its cell on a clean face, where a film that grows is crowded and rough. Energies are electronic, with no zero-point energy unless they say so. The slab is Al32Ni32, with its lowest 32 atoms held, in a cell of 0.94 nm² by 22.5 Å, with a dipole correction. Its k-mesh is 2×2 shifted for structures and 3×3 for energies, which are extrapolated from a Gaussian smearing of 0.2 eV. Each energy had a search for lower electronic states. rev-vdW-DF2's also tested for a magnet, and the other methods have spin only where it found one. Free molecules and solids were relaxed in rev-vdW-DF2 too, in cells and meshes of their own, and each method has one cutoff for them and the slab. Atoms count as bonded within 1.22 times the sum of their covalent radii plus 0.1 Å, and hollows of different stacking aren't told apart. Wavenumbers are with the slab held still, so by the reduced mass the stretch of a bond to one of its atoms is too low, by up to about half where that atom is much the lighter.", "search": "The learned potential PET-MAD relaxed 112 starts, which were made by docking it at random sites. It then tried 64 changes to the lowest. Another learned potential relaxed 144 more starts. DFT relaxed 3 of the proposed structures.", "known_errors": ["Against 9 binding energies of H, O and small molecules on Ru, Rh and Ir, derived from measurements, the mean absolute error was 0.33 eV (29% of the mean size) in rev-vdW-DF2, 0.49 (43%) in r²SCAN+rVV10, 0.33 (29%) in optB88-vdW and 0.29 (25%) in RPBE. In rev-vdW-DF2, all of them were too strong. RPBE's error is mostly that of NH₃ and two alkanes, which it binds too weakly or not at all. In rev-vdW-DF2, 7 differences between them of over 0.2 eV (0.61 on average) were 25% off, and 100% had the right sign. So rev-vdW-DF2 missed our pass mark (0.2 eV and 25%, with differences under 50% off and 85% right in sign). Trends between faces are barely tested. No measured case had a halogen, a precursor or a large ligand, or was on Mo or a compound.", "In all 26 whole reactions that were checked against tabulated enthalpies (of metal halides, carbonyls and RuO₄), all four methods put the way from the gaseous precursor to the film too far uphill, by a mean 1.6 to 1.9 eV a molecule (47% to 57% of the mean size). Their spread doesn't show this error, and how it's shared among the steps is unknown.", "A random 75 early fragments were searched again, about three times as hard and from another seed. In rev-vdW-DF2 that found a state over 0.1 eV lower (3% of a mean formation energy) in 6 of them, by at most 0.8 eV. The larger ones among them had had about 50 to 65 starts on PET-MAD, where later ones have 112."], "first_starts_that_became_something_else_on_PET-MAD": {"AlCl2* + H*": 4}, "adsorption_energy_eV": {"reaction": "AlHCl2(g) → AlHCl2*", "rev-vdW-DF2": -1.92, "r²SCAN+rVV10": -2.25, "optB88-vdW": -1.85, "RPBE": -1.17, "range": "1.08 eV, 60% of their mean size (0.40 eV without RPBE)", "signs": "agree"}, "formation_energy_eV": {"reaction": "Al(solid) + 2 HCl(g) → AlHCl2* + 0.5 H2(g)", "rev-vdW-DF2": -3.58, "r²SCAN+rVV10": -3.92, "optB88-vdW": -3.76, "RPBE": -2.79, "range": "1.13 eV, 32% of their mean size (0.34 eV without RPBE)", "signs": "agree"}, "desorption": {"about": "Whole, by detailed balance with an ideal gas, assuming that every collision sticks with no barrier, on 15 sites a nm². It may react sooner. The adsorbate's atoms vibrate harmonically on a rigid slab, with imaginary modes and those under 50 cm⁻¹ raised to that, which understates the entropy of what is loosely bound.", "°C": [200, 300, 400], "rev-vdW-DF2_zero_point_change_on_adsorbing_eV": 0.02, "free_energy_of_adsorption_at_10_Pa_eV": {"rev-vdW-DF2": [-0.65, -0.39, -0.14], "r²SCAN+rVV10": [-0.98, -0.72, -0.47], "optB88-vdW": [-0.58, -0.33, -0.08], "RPBE": [0.1, 0.35, 0.6]}, "log10_rate_constant_per_s": {"rev-vdW-DF2": [-3.0, 0.4, 2.8], "r²SCAN+rVV10": [-6.5, -2.5, 0.3], "optB88-vdW": [-2.3, 1.0, 3.2], "RPBE": [5.0, 7.0, 8.3], "range": [11.5, 9.5, 8.0], "range_without_RPBE": [4.2, 3.5, 2.9]}}, "in_rev-vdW-DF2": {"bonded": "Al to 2 Al and 2 Ni; Cl to 1 Al; H to 1 Ni", "bonds_to_the_slab_Å": {"Al1–Ni(s)": [2.42, 2.44], "Al1–Al(s)": [2.83, 2.88], "Cl2–Al(s)": [2.58], "H4–Ni(s)": [1.55]}, "own_bonds_Å": {"Al1–Cl2": 2.23, "Al1–Cl3": 2.12, "Al1–H4": 1.88}, "bader_charge_e": -0.01, "bader_charges_e": {"Al1": 2.06, "Cl2": -0.83, "Cl3": -0.8, "H4": -0.43}, "work_function_eV": {"clean": 4.89, "with_it": 5.35}, "d_band_centre_of_the_bonded_atoms_when_clean_eV": -1.53, "largest_move_of_a_slab_atom_Å": 0.16, "wavenumbers_cm-1": "42 51 71 116 127 169 205 379 393 518 840 1628", "structure_Å": "Al1 0.00 0.00 1.89; Cl2 -1.70 1.23 2.65; Cl3 1.28 -0.65 3.46; H4 -1.03 -1.52 1.49; Al(s) -1.80 1.20 0.07; Al(s) 1.70 -1.27 -0.06; Ni(s) 0.75 1.06 -0.15; Ni(s) -0.86 -1.24 -0.02"}, "run_times": ["a search for a fragment's poses with the learned potential PET-MAD (68 atoms): 354 s on 16 vCPUs (AMD EPYC).", "relaxations with a learned potential, and not DFT (68 atoms): 7 s on one shared H100.", "rev-vdW-DF2 relaxation of a slab, 4 runs (64 to 68 atoms): 23 to 74 s each on 16 vCPUs (AMD EPYC).", "rev-vdW-DF2 single point on a slab, with a search for lower electronic states, 3 runs (64 to 68 atoms): 11 to 188 s each on 16 vCPUs (AMD EPYC).", "r²SCAN+rVV10 single point on a slab, with a search for lower electronic states, 2 runs (64 to 68 atoms): 71 to 130 s each on 16 vCPUs (AMD EPYC).", "optB88-vdW single point on a slab, with a search for lower electronic states, 2 runs (64 to 68 atoms): 18 to 41 s each on 16 vCPUs (AMD EPYC).", "RPBE single point on a slab, with a search for lower electronic states, 2 runs (64 to 68 atoms): 17 to 27 s each on 16 vCPUs (AMD EPYC).", "rev-vdW-DF2 force constants of an adsorbate by finite differences in the DFT code (68 atoms): 227 s on 16 vCPUs (AMD EPYC)."]}